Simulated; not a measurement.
{"formula": "SnS2", "space_group": "Fd-3m", "property": "Seebeck coefficient against doping and temperature", "of": {"carriers": "holes"}, "method": {"name": "Boltzmann equation at a constant relaxation time, on r²SCAN's bands with spin–orbit coupling", "program": "The DFT code and BoltzTraP2 26.3.1"}, "notes": ["BoltzTraP2 interpolated the bands from 247 k-points that symmetry leaves distinct, and misses further points near the edges by about 2 meV.", "Each mass is that of one parabolic band with as many holes and the same conductivity or Seebeck coefficient.", "While one sign of carrier conducts, the coefficient depends on how the relaxation time changes with energy, and not on its length. The second set of values has scattering in proportion to the density of states, which in doped crystals missed measurements by more, nearly always falling short, and sometimes had the wrong sign.", "Doping only moves the Fermi level in the static crystal's bands, which is crude at 10²¹ per cm³. Phonon drag and polarons are left out, and whether the crystal can be so doped or so heated isn't calculated.", "The remaining notes are on the crystal's structure and ground state.", "The gap in r²SCAN is typically 20 to 30% too narrow, by our tests."], "caution": "Some of these results are doubtful; see the notes after them.", "structure": {"origin_choice": 2, "cell": {"a": 10.44}, "sites": [["Sn", "16c", 0, 0, 0], ["S", "32e", 0.2469, 0.2469, 0.2469]], "relaxed_in": "r²SCAN", "starting_structure": "a calculated one from the Materials Project"}, "values": {"net_doping_per_cm3": [1e+18, 1e+19, 1e+20, 1e+21], "seebeck_coefficient_microvolt_per_K": {"300 K": [765, 567, 369, 177], "600 K": [827, 628, 430, 233], "900 K": [854, 663, 465, 267]}, "seebeck_coefficient_with_scattering_by_density_of_states_microvolt_per_K": {"300 K": [709, 510, 315, 139], "600 K": [812, 614, 416, 226], "900 K": [707, 657, 461, 265]}, "conductivity_over_relaxation_time_1e18_per_ohm_m_s": {"300 K": [0.026, 0.26, 2.6, 24], "600 K": [0.019, 0.19, 1.9, 18], "900 K": [0.017, 0.16, 1.6, 16]}, "undoped_seebeck_coefficient_microvolt_per_K": {"900 K": -463}, "undoped_seebeck_coefficient_with_scattering_by_density_of_states_microvolt_per_K": {"900 K": -845}, "undoped_conductivity_over_relaxation_time_1e18_per_ohm_m_s": {"900 K": 0.0024}, "undoped_carriers_of_each_sign_per_cm3": {"900 K": 3.3e+16}, "fermi_level_below_the_valence_band_top_eV": {"300 K": [-0.17, -0.11, -0.05, 0.02], "600 K": [-0.39, -0.27, -0.15, -0.03], "900 K": [-0.63, -0.45, -0.27, -0.09]}, "conductivity_mass_in_electron_masses": {"300 K": [1.1, 1.1, 1.1, 1.2], "600 K": [1.4, 1.4, 1.5, 1.5], "900 K": [1.7, 1.7, 1.7, 1.8]}, "seebeck_mass_in_electron_masses": {"300 K": [8.2, 8.2, 8.2, 7.8], "600 K": [6.6, 6.6, 6.6, 6.3], "900 K": [5.8, 5.8, 5.7, 5.6]}, "highest_power_factor_over_relaxation_time_1e10_W_per_m_K2_s": {"300 K": 75, "600 K": 100, "900 K": 110}, "doping_at_that_power_factor_per_cm3": {"300 K": 1e+21, "600 K": 1e+21, "900 K": 1e+21}, "seebeck_coefficient_at_that_power_factor_microvolt_per_K": {"300 K": 177, "600 K": 233, "900 K": 267}, "gap_of_these_bands_eV": 1.53}, "ground_state": {"method": "r²SCAN", "program": "dft", "energy_above_hull_meV_per_atom": 0, "magnetic_order": "none"}, "notes_on_the_results": {"notes": ["The bands have a gap of 1.53 eV, against a gap of 1.53 eV without spin–orbit coupling.", "Within 0.3 eV of their top, the valence bands have maxima at a point near k = (0.67, 0.67, 0.03) (12 valleys), at Γ (one valley, 0.09 eV lower) and at Γ (one valley, shared by 2 bands, 0.28 eV lower). Here k is in the reciprocal axes of the conventional cell. Valleys with a barrier of under 15 meV between them count as one.", "At 900 K and light doping, the undoped crystal's own electrons and holes shrink the second set's values, which then hang on the gap.", "The undoped values hang on the gap, and the coefficient above all on the assumption that electrons and holes have the same relaxation time. At 900 K they hold only for a perfect crystal, since a real one's defects can outnumber so few carriers. At 900 K the coefficient can be tens of μV/K off, since the sums count no state over 18 kT from the Fermi level. At 300 and 600 K the gap is too wide for the sums to give them.", "The highest power factor is sought among the dopings of 10¹⁷ to 10²¹ per cm³ that give the coefficient the carriers' own sign, and leave the Fermi level within 0.5 eV of the gap. At 300, 600 and 900 K it is still rising at one of those limits."], "on_the_method": {"known_error": "In our only tests with gaps over 1 eV in r²SCAN, on three oxides and TiCoSb, whose gaps reach 2.2 eV, it fell short of all 14 measured coefficients, typically by a third."}}, "run_times": {"this_property": ["r²SCAN+SOC single point with band energies, 4 runs (12 atoms, 3×3×3 k-mesh): from 6 s (bands at 10 k-points) to 46 s (bands at 167 k-points) on 16 vCPUs (AMD EPYC), summing to 90 s.", "BoltzTraP2, band interpolation and Boltzmann transport (12 atoms, 15 bands, 247 irreducible k-points): 7 s on 4 vCPUs (Intel Xeon).", "BoltzTraP2, band interpolation and search for valleys (12 atoms, 15 bands, 247 irreducible k-points): 15 s on 4 vCPUs (Intel Xeon).", "Together these used 25 vCPU-minutes."]}}